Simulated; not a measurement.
{"material": "amorphous SiO₂/largely crystalline HfO₂ with an oxide layer of Ag", "family": "dipole layers between amorphous silica and largely crystalline hafnia", "design": {"dopant": "Ag", "codopant": null, "share": 50}, "added_cations_1e14_per_cm2": {"Ag": 7.26}, "method": "Learned potentials made this structure. NEP89 quenched the two films, and PET-MAD relaxed them, and then, with every mass set to 25 u, melted the middle of the stack at 5000 K, held it at 3200 K for 4.5 ps, cooled it to 1400 K in 9 ps and then to 100 K, and relaxed it. r²SCAN at 500 eV (PAW, Γ point, dipole correction) then relaxed it for up to 12 steps, towards 0.12 eV/Å. Atoms tagged 0 stayed where the potentials put them, and those tagged 2 moved as one body. The undoped stacks' and crystalline oxides' values were calculated beforehand in the DFT code, with the same PAW files. A threshold shift is the vacuum step of a blank, which is the same stack with a layer of HfO₂, less this stack's.", "check_against_measurements": "This method missed its check: for six elements, differences between mean shifts were 0.32 V off, where 0.25 was allowed and predicting no change gives 0.44. That supports a large change's direction, and not its size. The other quantities are unchecked. No measured shift was compared for Ag.", "limits": "There is no silicon channel, gate metal or fixed charge, and the layer was put at the interface by hand. The potentials have no explicit long-range electrostatics. PET-MAD's energies favour large dipoles more than r²SCAN's do, so it probably exaggerates differences between layers. The slab's free faces can set its gap. The melt's height is fixed by an assumed volume for each oxide, which the added thickness mostly repeats.", "note": "This is one small glass. Its step scatters from glass to glass by 0.6 to 1.2 V, depending on the layer, so only the mean of many is a prediction. A state's shares are as the DFT code divides it among the atoms, and another division would give other shares.", "zero_of_the_shifts": "The blank only adds HfO₂ to HfO₂, which should shift nothing, yet its vacuum step lies 0.26 ± 0.05 V from that of the stack with no layer, for an unknown cause. So the zero of these shifts is unsure by about that much, and those from the blank were mostly more negative than the measured ones.", "threshold_shift_of_all_cells_V": {"mean": -0.943, "standard_error": 0.082, "cells": 121, "mean_from_the_stack_with_no_layer": -0.669}, "r2SCAN": {"vacuum_step_hafnia_less_silica_eV": -1.505, "slab_gap_eV": 1.976, "highest_filled_state_shares": {"O": 0.55, "Si": 0.03, "Hf": 0.0, "Ag": 0.42}, "lowest_empty_state_shares": {"O": 0.36, "Si": 0.03, "Hf": 0.02, "Ag": 0.59}, "threshold_shift_V": -0.391, "largest_force_left_eV_per_angstrom": 0.095, "dopants": {"Ag": {"effective_coordination_number": 2.41, "oxygen_bond_angstrom": 2.215, "share_of_its_oxygens_on_Si": 0.64, "share_of_its_oxygens_on_Hf": 0.5}}, "Si_O_Si_bridges": 43, "oxygens_on_one_Si": 10, "O_O_bonds": 0}, "structure_from_the_learned_potentials": {"cell_angstrom": [10.5, 10.5, 28.0], "elements": "O O O O Si Si O Si Si Si Si O O Si O O O O Si O O O Si O O O Si Si O Si Si Si Si O O O O Si O O O Si O Si O O O O Si O O O O O O Si Si O Si O O O O O Si O O O O Si O O Hf O O O O O O O O O O O O O O Hf O Hf O Hf O O Hf O O O O O Hf Hf O Hf O O O O O Hf O Hf Hf Hf O Hf O Hf O Hf O O O O O O Hf Hf Hf O Hf O O O Hf Hf Hf O O O O Hf Hf O O O O Ag Ag Ag Ag Ag O Ag Ag Ag", "tags": "111001101011111101001001001001000101011101111011100000110100111010100101112111121122211222112212121121212222222112221212121211122212112121121112111111111111", "positions_angstrom": [[1.307, 3.198, 10.556], [1.606, 7.176, 13.402], [2.405, 2.754, 15.334], [1.158, 9.436, 7.149], [10.282, 9.322, 7.955], [8.489, 5.938, 14.056], [1.27, 2.173, 12.964], [3.871, 9.848, 6.463], [1.215, 3.089, 14.323], [7.702, 5.45, 6.415], [3.901, 0.181, 9.366], [3.838, 7.1, 10.525], [1.127, 5.656, 11.186], [1.129, 8.77, 13.543], [6.241, 9.624, 12.674], [10.356, 2.668, 15.129], [6.388, 6.367, 6.215], [9.385, 2.859, 11.977], [8.786, 3.986, 8.808], [4.925, 8.612, 6.293], [10.204, 4.647, 9.186], [4.45, 1.598, 8.785], [5.206, 7.167, 6.976], [0.114, 0.866, 10.993], [5.641, 7.363, 8.541], [8.546, 9.056, 5.375], [6.195, 5.347, 12.325], [4.771, 2.083, 7.271], [7.656, 3.997, 5.68], [1.189, 4.683, 9.835], [1.164, 9.407, 5.537], [3.706, 4.853, 7.871], [9.131, 0.048, 5.778], [4.761, 4.955, 9.089], [3.899, 6.18, 6.936], [7.898, 3.412, 9.994], [9.299, 10.493, 7.408], [8.917, 3.345, 15.454], [4.751, 5.276, 13.075], [7.163, 6.328, 13.201], [9.624, 7.906, 7.495], [1.081, 10.118, 10.645], [5.108, 10.281, 10.4], [7.812, 2.832, 11.484], [7.138, 1.349, 11.495], [0.422, 7.996, 5.129], [2.502, 0.234, 10.181], [6.235, 6.026, 10.865], [5.068, 6.433, 9.788], [3.931, 3.467, 7.04], [6.352, 2.299, 7.139], [4.395, 0.877, 6.228], [0.125, 0.099, 5.072], [2.744, 9.601, 5.278], [2.102, 9.344, 14.75], [0.382, 2.322, 11.598], [9.46, 7.758, 5.859], [10.114, 9.056, 13.96], [7.792, 2.586, 6.486], [8.871, 6.288, 5.639], [8.681, 4.364, 14.259], [4.68, 1.284, 12.56], [9.75, 6.313, 13.082], [8.246, 1.367, 5.496], [5.788, 0.432, 11.776], [8.867, 2.793, 7.697], [1.212, 4.623, 13.726], [2.251, 5.004, 8.57], [7.91, 5.144, 8.02], [0.798, 5.895, 12.778], [3.472, 9.816, 8.051], [0.206, 9.323, 9.524], [2.071, 2.438, 17.394], [3.247, 9.495, 19.188], [1.572, 9.54, 22.926], [6.136, 7.931, 17.063], [3.403, 7.775, 17.175], [8.943, 4.017, 16.988], [5.859, 6.173, 18.922], [6.814, 6.042, 22.928], [3.367, 0.701, 17.237], [6.399, 4.342, 17.306], [1.886, 7.79, 21.109], [9.629, 9.545, 22.876], [9.626, 6.049, 22.883], [8.141, 6.509, 15.51], [0.919, 7.722, 17.248], [5.666, 0.792, 22.497], [4.416, 4.3, 20.916], [8.258, 6.046, 21.406], [1.072, 4.324, 17.307], [4.692, 7.824, 18.762], [4.416, 0.792, 20.911], [7.142, 4.294, 21.113], [7.382, 6.204, 17.419], [7.141, 0.794, 21.112], [3.32, 6.087, 19.273], [4.372, 6.052, 22.874], [8.581, 5.912, 19.073], [3.634, 4.626, 17.136], [5.67, 4.294, 22.5], [4.662, 0.809, 18.768], [7.14, 7.794, 21.115], [4.827, 4.366, 18.75], [1.889, 0.792, 21.108], [9.668, 0.794, 20.922], [9.628, 2.544, 22.877], [6.815, 9.544, 22.928], [1.887, 4.296, 21.103], [3.004, 9.542, 21.392], [4.373, 9.545, 22.866], [10.016, 0.772, 18.836], [2.047, 9.518, 17.492], [0.424, 0.792, 22.503], [9.668, 4.296, 20.923], [5.666, 7.793, 22.501], [8.658, 0.654, 17.358], [0.424, 4.293, 22.504], [5.806, 9.512, 19.14], [0.422, 7.791, 22.507], [0.616, 9.527, 19.002], [1.57, 6.039, 22.927], [8.567, 9.605, 19.373], [1.571, 2.546, 22.92], [6.136, 0.722, 17.308], [3.283, 2.598, 19.09], [7.278, 2.442, 17.568], [3.007, 6.044, 21.395], [8.256, 9.544, 21.405], [4.374, 2.545, 22.865], [10.044, 4.243, 18.766], [6.815, 2.544, 22.924], [8.611, 7.974, 17.487], [0.604, 2.498, 18.959], [8.258, 2.544, 21.403], [10.033, 7.774, 18.833], [3.005, 2.545, 21.39], [5.772, 2.552, 19.0], [8.556, 2.562, 19.212], [9.669, 7.791, 20.922], [0.616, 6.011, 19.121], [2.084, 6.05, 17.683], [7.31, 9.57, 17.79], [4.416, 7.792, 20.913], [0.885, 0.736, 17.177], [1.378, 9.295, 12.005], [6.853, 3.847, 12.298], [4.305, 4.812, 15.108], [3.635, 7.504, 14.858], [3.497, 0.118, 13.818], [9.571, 10.434, 15.503], [3.889, 3.309, 12.434], [7.698, 2.332, 15.565], [4.502, 8.24, 12.191], [8.276, 9.386, 13.063], [6.328, 8.287, 14.765]]}, "structure_after_r2SCAN": {"cell_angstrom": [10.5, 10.5, 28.0], "elements": "O O O O Si Si O Si Si Si Si O O Si O O O O Si O O O Si O O O Si Si O Si Si Si Si O O O O Si O O O Si O Si O O O O Si O O O O O O Si Si O Si O O O O O Si O O O O Si O O Hf O O O O O O O O O O O O O O Hf O Hf O Hf O O Hf O O O O O Hf Hf O Hf O O O O O Hf O Hf Hf Hf O Hf O Hf O Hf O O O O O O Hf Hf Hf O Hf O O O Hf Hf Hf O O O O Hf Hf O O O O Ag Ag Ag Ag Ag O Ag Ag Ag", "tags": "111001101011111101001001001001000101011101111011100000110100111010100101112111121122211222112212121121212222222112221212121211122212112121121112111111111111", "positions_angstrom": [[1.309, 3.21, 10.452], [1.784, 7.222, 13.346], [2.696, 2.812, 15.016], [1.158, 9.436, 7.149], [10.282, 9.322, 7.955], [8.695, 6.056, 13.792], [1.402, 2.164, 12.795], [3.871, 9.848, 6.463], [1.448, 3.151, 14.091], [7.702, 5.45, 6.415], [3.932, 0.175, 9.354], [3.914, 7.012, 10.559], [1.267, 5.734, 11.049], [1.252, 8.795, 13.538], [6.362, 9.634, 12.606], [10.608, 2.777, 14.939], [6.388, 6.367, 6.215], [9.456, 2.822, 11.921], [8.786, 3.986, 8.808], [4.925, 8.612, 6.293], [10.184, 4.677, 9.186], [4.45, 1.598, 8.785], [5.206, 7.167, 6.976], [0.145, 0.852, 10.898], [5.641, 7.363, 8.541], [8.546, 9.056, 5.375], [6.352, 5.357, 12.215], [4.771, 2.083, 7.271], [7.656, 3.997, 5.68], [1.191, 4.702, 9.778], [1.164, 9.407, 5.537], [3.706, 4.853, 7.871], [9.131, 0.048, 5.778], [4.781, 4.924, 9.064], [3.899, 6.18, 6.936], [7.903, 3.405, 9.982], [9.299, 10.493, 7.408], [9.168, 3.49, 15.165], [4.894, 5.34, 12.926], [7.341, 6.385, 12.982], [9.624, 7.906, 7.495], [1.127, 10.102, 10.618], [5.178, 10.273, 10.354], [7.883, 2.81, 11.462], [7.225, 1.325, 11.442], [0.422, 7.996, 5.129], [2.555, 0.225, 10.19], [6.37, 5.955, 10.724], [5.131, 6.381, 9.759], [3.931, 3.467, 7.04], [6.352, 2.299, 7.139], [4.395, 0.877, 6.228], [0.125, 0.099, 5.072], [2.744, 9.601, 5.278], [2.222, 9.394, 14.734], [0.44, 2.305, 11.49], [9.46, 7.758, 5.859], [10.235, 9.012, 13.974], [7.792, 2.586, 6.486], [8.871, 6.288, 5.639], [8.963, 4.484, 13.955], [4.776, 1.288, 12.508], [9.938, 6.465, 12.821], [8.246, 1.367, 5.496], [5.871, 0.436, 11.716], [8.867, 2.793, 7.697], [1.392, 4.678, 13.508], [2.251, 5.004, 8.57], [7.91, 5.144, 8.02], [0.978, 5.986, 12.626], [3.472, 9.816, 8.051], [0.25, 9.281, 9.518], [2.419, 2.55, 17.106], [3.61, 9.55, 18.784], [1.955, 9.602, 22.571], [6.439, 8.021, 16.706], [3.723, 7.765, 16.791], [9.173, 4.192, 16.671], [6.19, 6.242, 18.557], [7.198, 6.103, 22.574], [3.686, 0.786, 16.862], [6.656, 4.381, 16.959], [2.27, 7.851, 20.755], [10.013, 9.606, 22.522], [10.009, 6.11, 22.529], [8.416, 6.606, 15.244], [1.225, 7.754, 16.908], [6.05, 0.854, 22.143], [4.8, 4.361, 20.561], [8.642, 6.107, 21.052], [1.33, 4.416, 16.934], [5.011, 7.894, 18.386], [4.8, 0.854, 20.556], [7.526, 4.356, 20.758], [7.714, 6.235, 17.108], [7.525, 0.855, 20.758], [3.677, 6.145, 18.915], [4.756, 6.114, 22.52], [8.927, 5.964, 18.76], [3.854, 4.474, 16.91], [6.054, 4.355, 22.146], [4.977, 0.838, 18.41], [7.524, 7.855, 20.761], [5.166, 4.407, 18.438], [2.273, 0.854, 20.754], [10.052, 0.855, 20.568], [10.012, 2.605, 22.523], [7.199, 9.605, 22.574], [2.27, 4.357, 20.749], [3.388, 9.603, 21.038], [4.757, 9.606, 22.511], [10.371, 0.846, 18.47], [2.334, 9.595, 17.049], [0.807, 0.853, 22.149], [10.051, 4.357, 20.569], [6.05, 7.854, 22.147], [8.949, 0.756, 17.059], [0.808, 4.354, 22.15], [6.167, 9.565, 18.806], [0.805, 7.852, 22.153], [0.967, 9.598, 18.604], [1.954, 6.1, 22.572], [8.951, 9.677, 19.021], [1.955, 2.607, 22.566], [6.442, 0.777, 16.956], [3.628, 2.605, 18.802], [7.576, 2.491, 17.266], [3.39, 6.105, 21.041], [8.64, 9.605, 21.05], [4.757, 2.606, 22.51], [10.366, 4.326, 18.43], [7.199, 2.605, 22.57], [8.904, 8.015, 17.203], [0.953, 2.59, 18.619], [8.642, 2.605, 21.049], [10.377, 7.852, 18.486], [3.389, 2.606, 21.036], [6.111, 2.59, 18.689], [8.904, 2.658, 18.862], [10.052, 7.852, 20.568], [0.967, 6.077, 18.809], [2.384, 6.102, 17.361], [7.656, 9.638, 17.467], [4.799, 7.853, 20.558], [1.197, 0.83, 16.821], [1.439, 9.337, 12.004], [6.942, 3.827, 12.294], [4.603, 4.684, 14.921], [3.897, 7.337, 14.524], [3.705, 0.159, 13.903], [9.77, 10.896, 14.979], [4.098, 3.326, 12.33], [7.999, 2.413, 15.236], [4.711, 8.251, 12.026], [8.454, 9.345, 12.949], [6.288, 8.755, 14.657]]}, "run_times": ["melt and quench of 2 cells with the learned potential PET-MAD, 64 runs (156 atoms): 2,082 to 5,046 s each on 4 vCPUs (AMD EPYC, Intel Xeon).", "r²SCAN relaxation, 124 runs (156 atoms): 103 to 966 s each on 16 vCPUs (AMD EPYC, Intel Xeon).", "HSE06 single point, 4 runs (156 atoms): 426 to 676 s each on 16 vCPUs (AMD EPYC, Intel Xeon)."]}